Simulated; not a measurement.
{"formula": "PtAs2", "space_group": "Pa-3", "property": "point defect", "of": {"defect": "Te on As's site"}, "method": {"name": "r²SCAN supercell at one k-point, searched from several starting structures in PBEsol, corrected for its size, and set against HSE06's band edges", "program": "VASP 6.6.1, with our DFT code for the band edges and the permittivity, and pydefect 0.10.1 for the correction", "known_error": "Twenty donors' levels were 0.15 eV from measured ones on average, but the seven deeper than 0.1 eV were 0.4 off and the worst 1.4; formation energies were 0.5 eV off for Schottky and Frenkel pairs, nearly all in halides, and a like calculation of neutral oxygen vacancies was 0.8 eV off."}, "notes": ["Charges from +1 to −1 were calculated, in a supercell of 48 atoms whose images lie 10.4 Å apart. There, at one mean-value k-point, away from Γ, VASP relaxed ten defect structures with PBEsol, and then, with r²SCAN, the best at each charge that the defect held. A relaxation stops, often at its first step in the second functional, once it is predicted to gain under 4 meV more in the first or 8 meV in the second, and that gain is counted. One that runs out of steps may have up to 50 meV left. The size correction (after Kumagai and Oba) uses a static permittivity of 27.", "Only the nearest neighbours are listed, so longer bonds may be left out."], "caution": "Some of these results are doubtful; see the notes after them.", "values": {"host_band_gap_eV": 0.61, "stable_charges": [1, 0], "further_charges_may_be_stable": true, "transition_levels": [{"charges": "+1/0", "above_valence_band_eV": 0.61, "below_conduction_band_eV": 0.0, "kind": "shallow donor"}], "formation_energy_with_fermi_level_at_valence_band_top_eV": {"+1": 0.12, "0": 0.72}, "formation_energy_with_fermi_level_in_mid_gap_eV": 0.42, "growth_for_these_energies": {"favours_the_defect": "most", "chemical_potentials_from_elements_at_0_K_eV": {"Te": -0.47, "As": -0.72}, "in_equilibrium_with": ["solid PtTe₂ from the Materials Project"]}}, "structure": {"cell": {"a": 6.009}, "sites": [["Pt", "4a", 0, 0, 0], ["As", "8c", 0.384, 0.384, 0.384]], "relaxed_in": "r²SCAN", "starting_structure": "a measured one from the Crystallography Open Database"}, "ground_state": {"method": "r²SCAN", "program": "our DFT code", "energy_above_hull_meV_per_atom": 0, "magnetic_order": "none"}, "notes_on_the_results": {"notes": ["Aligned by the mean electrostatic potential, HSE06's valence-band top lies 0.13 eV below r²SCAN's, and its conduction-band bottom 0.13 eV above r²SCAN's, whose gap is 0.35 eV with the supercell's settings. These values leave out spin–orbit coupling, which widens the ground state's gap by 0.02 eV. Unless it is said below, a deep level stays put while those edges move, so its depth changes by that edge's shift.", "The level (+1/0) is shallow: no deeper state of its electron was found by a search that began in PBEsol, and a hydrogen-like model with a calculated band mass of 0.18 free-electron masses binds it by under 0.01 eV.", "At a charge of +1, it has 1 As at 2.56 Å and 3 Pt at 2.59 Å, where As had 1 As at 2.42 Å and 3 Pt at 2.51 Å.", "This method can miss carriers that trap themselves on low-spin Co in its oxides, so it may miss one on Pt here, and a shallow level may in truth be deep. At a charge of −1 the extra electrons spread widely from each of the search's usual starting structures that settled in PBEsol, whose conduction band lies too low. So four distorted starting structures were relaxed again at a k-point where that band lies 0.11 eV higher. None gave a settled structure with those electrons localised in the gap. A DX centre isn't ruled out.", "The remaining notes are on the crystal's structure and ground state.", "In r²SCAN, a gap as narrow as this crystal's is often half the real one, or less."]}, "run_times": {"this_property": ["Our DFT code, r²SCAN single point (12 atoms, 54 k-points): 7 s on 4 vCPUs (AMD EPYC).", "Our DFT code, HSE06 single point with band energies (12 atoms, 5×5×5 k-mesh, bands at 3 k-points): 2.0 min on 16 vCPUs (AMD EPYC).", "Our DFT code, r²SCAN single point with band energies (12 atoms, 5×5×5 k-mesh, bands at 4 k-points): 7 s on 4 vCPUs (AMD EPYC).", "Our DFT code, r²SCAN DFPT Γ-point phonons, permittivity and Born charges with their ground state (12 atoms, 5×5×5 k-mesh, further k-points of its own for the field's response): 61 s on 16 vCPUs (Intel Xeon).", "pydefect, finite-size charge corrections, 9 runs: 2 s each on 4 vCPUs (AMD EPYC), summing to 18 s.", "Its runs, timed or not, include those on the perfect crystal, and any on an element, but not those behind its hull of competing phases."]}}